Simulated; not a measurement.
{"formula": "SrMg2Ge2", "space_group": "I4/mmm", "property": "orbital make-up of the electronic states", "method": {"name": "r²SCAN, with Löwdin's projections of the states", "program": "our DFT code", "known_error": "In our tests on 61 crystals, our DFT code and VASP agreed within 0.05 eV on a centre and 1 point on a share nine times in ten, but another choice of orbitals often changes a share by 10 to 60% of itself, and typically moves a centre by 0.1 eV, or by 0.3 for an early metal's d and 0.7 for a metal's p."}, "notes": ["Our DFT code projects the states on free atoms' orbitals, made orthogonal by Löwdin's method, and our own script averages over energy, so counts and shares are approximate.", "A shell's centre is the mean energy of the middle 80% of its filled states, over all its element's atoms, and its marks are the means around their 10% and 90% points. Its count includes its share of the bonds, so a formally empty shell has one too.", "Energies are from the Fermi level, and states are counted down to −17 eV. A shell may have gaps between its marks, so its centre is a mean and needn't be a level. Weight in a distant band can pull a mark far out, and the centre too.", "Densities of states are of both spins, and are converged to about 5%, except beside narrow peaks and in dips. Those at the Fermi level are averaged over about 0.1 eV, so beside a steep edge they take in its tail.", "The rest of the states lies in shells that aren't named, such as most elements' outer s, or in no orbital, as between the atoms. Most metals' empty p shells aren't projected on, so their neighbours' counts and shares take in part of that weight.", "The empty d shell of Sr is projected on for the shares, and not for the counts.", "The d shell of Sr is wide enough to take in part of the neighbours' states, so its weight at the Fermi level can be too high."], "values": {"filled_shells": {"Ge 4s": {"electrons_per_atom": 1.6, "centre_eV": -8.77, "lower_mark_eV": -10.1, "upper_mark_eV": -4.9}, "Ge 4p": {"electrons_per_atom": 4.0, "centre_eV": -2.58, "lower_mark_eV": -5.0, "upper_mark_eV": -0.9}}, "states_at_the_fermi_level_per_eV_per_atom": 0.23, "mean_states_per_eV_per_atom_in_ranges_from_the_fermi_level": {"−1.5 to 0 eV": 0.27, "−0.3 to 0 eV": 0.21, "0 to 0.3 eV": 0.32, "0 to 1.5 eV": 0.31}, "shares_at_the_fermi_level_percent": {"Ge 4p": 53, "Sr 4d": 21, "Ge 4s": 7, "the rest": 19}, "states_at_the_fermi_level_per_eV_per_atom_of_its_element": {"Sr 4d": 0.24, "Ge 4s": 0.039, "Ge 4p": 0.3}}, "structure": {"cell": {"a": 4.52, "c": 11.44}, "sites": [["Sr", "2a", 0, 0, 0], ["Mg", "4d", 0, 0.5, 0.25], ["Ge", "4e", 0, 0, 0.3869]], "relaxed_in": "r²SCAN", "starting_structure": "a calculated one from the Alexandria database"}, "ground_state": {"method": "r²SCAN", "program": "our DFT code", "energy_above_hull_meV_per_atom": 0, "magnetic_order": "none"}, "notes_on_the_results": {"notes": ["Within 1.5 eV of the Fermi level the density of states, per eV and atom and averaged over about 0.1 eV, is highest (0.47) at the lower end of that range. Within 1.5 eV of the Fermi level it is lowest (0.20) at −0.10 eV."]}, "run_times": {"this_property": ["Our DFT code, r²SCAN single point with density of states, 2 runs (5 atoms, 9×9×9 k-mesh, 16×16×16 k-mesh for the density of states): 11 to 12 s each on 16 vCPUs (AMD EPYC).", "Of these, the runs added for the analysis of the shells (methods run: r²SCAN) used 3.2 vCPU-minutes.", "Of these, the runs added for the analysis of the Fermi level (methods run: r²SCAN) used 2.9 vCPU-minutes.", "A calculation may also rest on runs that weren't added for it."]}}